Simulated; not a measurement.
{"formula": "Rh3Bi2As", "space_group": "Cmc2_1", "property": "optical response and colour of a metal", "method": {"name": "r²SCAN", "program": "dft", "known_error": "In our tests on 21 metals, its reflectance near 633 nm missed the measured one by 4 percentage points in the median, but by 19 to 28 in copper, TiN and AuAl₂, and in an earlier test by 38 in VN."}, "notes": ["The spectrum is that of independent particles, without local fields or spin–orbit coupling. The free electrons' damping isn't calculated, but taken as 0.1 eV. The transitions between bands are smeared by 0.1 eV, and their lifetimes, which would smooth peaks and dips, are left out.", "A reflectance is a flat surface's at normal incidence, and the colour is that of its mirror reflection in daylight. They and ε are means over polarisations. The film is free-standing and has that mean ε, and the sunlight is AM1.5G. The sphere is far smaller than the wavelength, and a value for a range is a mean over photon energy.", "The lowest plasmon is taken as the first energy at which ε₁ rises through zero with an ε₂ under 2, or under 5 if that zero is sharp. The strongest peak of energy loss can lie far higher. Over 8 eV ε₁ often grazes zero, so the plasmon can be many eV wide, and another zero could have counted. Its energy hasn't been tested against measurement."], "structure": {"cell": {"a": 11.842, "b": 6.759, "c": 5.73}, "sites": [["Rh", "4a", 0, 0.0412, 0], ["Rh", "8b", 0.1234, 0.4551, 0.0357], ["Bi", "8b", 0.1735, 0.171, 0.7131], ["As", "4a", 0, 0.3007, 0.3177]], "relaxed_in": "r²SCAN", "starting_structure": "a calculated one from the Alexandria database"}, "values": {"unscreened_plasma_energy_of_free_electrons_eV": 2.28, "least_unscreened_plasma_energy_over_polarisations_eV": 1.98, "polarisation_of_plasmon_and_onset": "along a", "lowest_plasmon_eV": 18.03, "interband_onset_eV": null, "reflectance_percent": {"450 nm": 53, "550 nm": 53, "633 nm": 53, "650 nm": 54}, "permittivity_at_633_nm": {"ε1": 3.4, "ε2": 22}, "interband_ε2": {"0.5 eV": 52, "0.75 eV": 47, "1 eV": 38, "1.25 eV": 35, "1.5 eV": 33, "2 eV": 22, "3 eV": 17, "5 eV": 9.3}, "colour_CIELAB": {"L*": 78, "a*": 0, "b*": 0, "C*": 0}, "sunlight_absorbed_by_an_opaque_piece_percent": 43, "daylight_through_a_10_nm_film_percent": 20, "width_of_hyperbolic_range_eV": 0.0, "absorption_of_a_small_sphere_in_water_um2_per_um3": {"400 to 700 nm": 12, "700 to 1350 nm": 4.0}, "mean_interband_ε2_from_800_to_2500_nm": 40}, "ground_state": {"method": "r²SCAN", "program": "dft", "energy_above_hull_meV_per_atom": 38, "magnetic_order": "none"}, "notes_on_the_results": {"notes": ["The free electrons' plasma energy is 2.28 eV (2.6 along a, 2.2 along b and 2.0 along c). The plasmon is given for light polarised along a, where the crystal conducts best. That polarisation's ε₁ first rises through zero at 0.26 eV, but with an ε₂ of 115 that is too damped to count as a plasmon. The lowest zero that is sharp, or has little loss, is the plasmon at 18.03 eV.", "For light polarised along a, the ε₂ of the transitions between bands is already over 1 at 0.3 eV, the lowest energy that is looked at, so no onset is given. A clear window, in which it stays under 1 just above the plasmon, is looked for only where the plasmon lies under 5 eV.", "At 633 nm, depending on the polarisation, it reflects 57% along a, 53% along b and 49% along c, a contrast of 9 points by the unrounded values.", "The absorption of a small sphere of it in water has no strong, clear peak between 0.5 and 5 eV, but rises to 58 μm² per μm³ by 5 eV. The sphere's plasmon needs ε₁ near −3.5 and a small ε₂.", "From 2.14 eV to 3.62 eV, ε₁ is negative for one polarisation and positive for another, and that is the widest of several such stretches. But to count as hyperbolic it has to be larger in size than ε₂ in both, and no such range is 0.05 eV wide. Within that stretch it comes nearest at 3.38 eV, where ε is −0.88 + 15i along a, −3.0 + 17i along b and 3.4 + 19i along c."]}, "run_times": {"this_property": ["r²SCAN single point with independent-particle optics (12 atoms, 256 k-points, 195 bands, k·p interpolation between the k-points): 3.5 min on 4 vCPUs (AMD EPYC)."]}}